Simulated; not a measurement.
{"formula": "ThOS", "space_group": "P4/nmm", "property": "relaxed structure and ground state", "method": {"name": "RPBE", "program": "dft", "in_general": "The crystal is relaxed with density functional theory in a plane-wave PAW code, using RPBE, a GGA functional, with spin. DFT starts from a learned potential's guess (PET-MAD or PET-OMat) where that lies near the starting structure, and from the starting structure too where the guess goes far. A few collinear magnetic orders are tried wherever a moment survives, and the relaxation keeps the starting symmetry unless such an order lowers it. All this is at 0 K, for perfectly ordered crystals, without zero-point energy, spin–orbit coupling, a Hubbard U or long-range dispersion forces."}, "notes": ["Thorium has no stable isotope, so this crystal is radioactive."], "values": {"volume_Å3_per_atom": 18.26, "density_g_per_cm3": 8.49, "formation_energy_eV_per_atom": -2.873, "band_gap_eV": 1.24, "least_direct_gap_eV": 1.24, "magnetic_order": "none"}, "structure": {"origin_choice": 2, "cell": {"a": 4.001, "c": 6.842}, "sites": [["Th", "2c", 0.25, 0.25, 0.1995], ["O", "2a", 0.75, 0.25, 0], ["S", "2c", 0.25, 0.25, 0.6381]], "relaxed_in": "RPBE", "starting_structure": "a measured one from the Crystallography Open Database", "before_relaxation": {"space_group": "P4/nmm", "origin_choice": 2, "cell": {"a": 3.958, "c": 6.747}, "sites": [["Th", "2c", 0.25, 0.25, 0.2008], ["O", "2a", 0.75, 0.25, 0], ["S", "2c", 0.25, 0.25, 0.6383]]}}, "measured": ["Measured at 100 K: a = 3.958 Å and c = 6.747 Å (Koscielski et al., Inorganic Chemistry, 2012; COD 4329799). The relaxed volume is 3.6% larger. In the measured cell, the relaxed fractional coordinates put every atom within 0.01 Å of its measured place."], "notes_on_the_results": {"notes": ["Relaxed ThOS: space group P4/nmm, 6 atoms in the primitive cell, 18.26 Å³ per atom, 8.49 g/cm³", "Neighbours: Th has 4 O at 2.42 Å and 5 S (1 at 3.00 and 4 at 3.04 Å) [1 more S at 3.84 Å]. O has 4 Th at 2.42 Å. S has 5 Th (1 at 3.00 and 4 at 3.04 Å). The shortest Th–Th distance is 3.93 Å.", "Formation energy: −2.873 eV per atom, from fcc Th (space group Fm-3m), O₂ molecules and orthorhombic S₈ (space group Fddd).", "Magnetism: no moments survive from a start with parallel spins.", "Band gap (RPBE): 1.24 eV, direct, at Γ."]}, "run_times": {"this_calculation": ["RPBE single point, 2 runs (6 atoms): 6 s (96 k-points, spin-polarised) and 6 s (384 k-points) on 4 vCPUs (AMD EPYC).", "RPBE relaxation (6 atoms, 96 k-points, 6 steps): 15 s on 4 vCPUs (Intel Xeon).", "RPBE single point with band energies, 2 runs (6 atoms, 96 k-points): 4 s (bands at 3 k-points) and 6 s (bands at 78 k-points) on 4 vCPUs (AMD EPYC).", "Together these used 2.5 vCPU-minutes."]}}